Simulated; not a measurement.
{"formula": "Sc4Co3Ga16", "space_group": "P4/mmm", "property": "optical response and colour of a metal", "method": {"name": "r²SCAN", "program": "dft", "known_error": "In our tests on 21 metals, its reflectance near 633 nm missed the measured one by 4 percentage points in the median, but by 19 to 28 in copper, TiN and AuAl₂, and in an earlier test by 38 in VN."}, "notes": ["The spectrum is that of independent particles, without local fields or spin–orbit coupling. The free electrons' damping isn't calculated, but taken as 0.1 eV. The transitions between bands are smeared by 0.1 eV, and their lifetimes, which would smooth peaks and dips, are left out.", "A reflectance is a flat surface's at normal incidence, and the colour is that of its mirror reflection in daylight. They and ε are means over polarisations. The film is free-standing and has that mean ε, and the sunlight is AM1.5G. The sphere is far smaller than the wavelength, and a value for a range is a mean over photon energy.", "The lowest plasmon is taken as the first energy at which ε₁ rises through zero with an ε₂ under 2, or under 5 if that zero is sharp. The strongest peak of energy loss can lie far higher. Over 8 eV ε₁ often grazes zero, so the plasmon can be many eV wide, and another zero could have counted. Its energy hasn't been tested against measurement.", "The remaining notes are on the crystal's structure and ground state.", "r²SCAN puts the magnetic metals Cr, Fe and Co too low in energy beside many of their compounds, so one that has been made can seem unstable, most of all where that element is among its competing phases."], "values": {"unscreened_plasma_energy_of_free_electrons_eV": 2.75, "least_unscreened_plasma_energy_over_polarisations_eV": 1.66, "polarisation_of_plasmon_and_onset": "across c", "lowest_plasmon_eV": 14.95, "interband_onset_eV": null, "reflectance_percent": {"450 nm": 55, "550 nm": 58, "633 nm": 57, "650 nm": 57}, "permittivity_at_633_nm": {"ε1": 6.1, "ε2": 29}, "interband_ε2": {"0.5 eV": 32, "0.75 eV": 36, "1 eV": 44, "1.25 eV": 36, "1.5 eV": 36, "2 eV": 29, "3 eV": 22, "5 eV": 10}, "colour_CIELAB": {"L*": 80, "a*": -1, "b*": 2, "C*": 2}, "sunlight_absorbed_by_an_opaque_piece_percent": 42, "daylight_through_a_10_nm_film_percent": 15, "width_of_hyperbolic_range_eV": 0.0, "absorption_of_a_small_sphere_in_water_um2_per_um3": {"400 to 700 nm": 10, "700 to 1350 nm": 3.5}, "mean_interband_ε2_from_800_to_2500_nm": 37}, "structure": {"cell": {"a": 5.845, "c": 10.71}, "sites": [["Sc", "4i", 0, 0.5, 0.1947], ["Co", "1a", 0, 0, 0], ["Co", "2e", 0, 0.5, 0.5], ["Ga", "2g", 0, 0, 0.2173], ["Ga", "2h", 0.5, 0.5, 0.1948], ["Ga", "4j", 0.2796, 0.2796, 0], ["Ga", "8r", 0.2505, 0.2505, 0.3807]], "relaxed_in": "r²SCAN", "starting_structure": "a calculated one from the Alexandria database"}, "ground_state": {"method": "r²SCAN", "program": "dft", "energy_above_hull_meV_per_atom": 3, "magnetic_order": "none"}, "notes_on_the_results": {"notes": ["The free electrons' plasma energy is 2.75 eV (3.2 across c and 1.7 along c). The plasmon is given for light polarised across c, where the crystal conducts best. That polarisation's ε₁ first rises through zero at 0.50 eV, but with an ε₂ of 38 that is too damped to count as a plasmon. The lowest zero that is sharp, or has little loss, is the plasmon at 14.95 eV.", "Up to 8 eV, the mean ε₂ of the transitions between bands has a local peak of 44 at 1.0 eV. For light polarised across c, the ε₂ of the transitions between bands is already over 1 at 0.3 eV, the lowest energy that is looked at, so no onset is given. A clear window, in which it stays under 1 just above the plasmon, is looked for only where the plasmon lies under 5 eV.", "The absorption of a small sphere of it in water has no strong, clear peak between 0.5 and 5 eV, but rises to 52 μm² per μm³ by 5 eV. The sphere's plasmon needs ε₁ near −3.5 and a small ε₂.", "From 2.29 eV to 3.14 eV, ε₁ is negative for one polarisation and positive for another, and that is the widest of several such stretches. But to count as hyperbolic it has to be larger in size than ε₂ in both, and no such range is 0.05 eV wide. Within that stretch it comes nearest at 2.79 eV, where ε is 3.4 + 21i across c and −4.7 + 27i along c."]}, "run_times": {"this_property": ["r²SCAN single point with independent-particle optics (23 atoms, 192 k-points, 48-point k-mesh for the optics, 298 bands, k·p interpolation between the k-points): 62 s on 16 vCPUs (AMD EPYC)."]}}